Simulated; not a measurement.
{"formula": "ZnAuO2", "space_group": "R-3m", "property": "optical response and colour of a metal", "method": {"name": "r²SCAN", "program": "dft", "known_error": "In our tests on 21 metals, its reflectance near 633 nm missed the measured one by 4 percentage points in the median, but by 19 to 28 in copper, TiN and AuAl₂, and in an earlier test by 38 in VN."}, "notes": ["The spectrum is that of independent particles, without local fields or spin–orbit coupling. The free electrons' damping isn't calculated, but taken as 0.1 eV. The transitions between bands are smeared by 0.1 eV, and their lifetimes, which would smooth peaks and dips, are left out.", "A reflectance is a flat surface's at normal incidence, and the colour is that of its mirror reflection in daylight. They and ε are means over polarisations. The film is free-standing and has that mean ε, and the sunlight is AM1.5G. The sphere is far smaller than the wavelength, and a value for a range is a mean over photon energy. The dip is the lowest clear local minimum from 390 to 750 nm, and its place is only rough.", "r²SCAN puts the filled d bands of Au too high, so any transitions from them begin too low, in a true metal by some tenths of an eV.", "The lowest plasmon is taken as the first energy at which ε₁ rises through zero with an ε₂ under 2, or under 5 if that zero is sharp. The strongest peak of energy loss can lie far higher."], "structure": {"cell": {"a": 3.035, "c": 18.253}, "sites": [["Zn", "3a", 0, 0, 0], ["Au", "3b", 0, 0, 0.5], ["O", "6c", 0, 0, 0.3917]], "relaxed_in": "r²SCAN", "starting_structure": "a calculated one from the Alexandria database"}, "values": {"unscreened_plasma_energy_of_free_electrons_eV": 4.92, "least_unscreened_plasma_energy_over_polarisations_eV": 4.01, "polarisation_of_plasmon_and_onset": "across c", "lowest_plasmon_eV": 2.17, "interband_onset_eV": null, "width_of_clear_window_above_plasmon_eV": 0.0, "reflectance_percent": {"450 nm": 10, "550 nm": 14, "633 nm": 56, "650 nm": 60}, "permittivity_at_633_nm": {"ε1": -2.2, "ε2": 1.7}, "dip_in_reflectance": {"wavelength_nm": 500, "reflectance_percent": 7}, "interband_ε2": {"0.5 eV": 5.7, "0.75 eV": 3.0, "1 eV": 4.1, "1.25 eV": 6.3, "1.5 eV": 3.1, "2 eV": 1.2, "3 eV": 1.7, "5 eV": 7.0}, "plasmonic_quality_−ε1/ε2_at_633_nm": 1.3, "colour_CIELAB": {"L*": 54, "a*": 39, "b*": 28, "C*": 48}, "sunlight_absorbed_by_an_opaque_piece_percent": 44, "daylight_through_a_10_nm_film_percent": 85, "width_of_hyperbolic_range_eV": 0.0, "absorption_of_a_small_sphere_in_water_um2_per_um3": {"400 to 700 nm": 30, "700 to 1350 nm": 18}, "mean_interband_ε2_from_800_to_2500_nm": 4.3}, "ground_state": {"method": "r²SCAN", "program": "dft", "energy_above_hull_meV_per_atom": 95, "magnetic_order": "none"}, "notes_on_the_results": {"notes": ["The free electrons' plasma energy is 4.92 eV (5.3 across c and 4.0 along c). The plasmon is given for light polarised across c, where the crystal conducts best. With the transitions between bands, the lowest plasmon lies at 2.17 eV, where that polarisation's ε₁ rises through zero and ε₂, with the free electrons' part, is 1.5. By axis, the lowest plasmons are: 2.17 eV across c and 2.25 eV (a zero at 0.99 eV is too damped) along c.", "Up to 8 eV, the mean ε₂ of the transitions between bands has local peaks of 7.7 at 1.2 eV and 7.7 at 4.8 eV. For light polarised across c, the ε₂ of the transitions between bands is already over 1 at 0.3 eV, the lowest energy that is looked at, so no onset is given. But it falls under 1 higher up. Counting only energies below 5 eV, it stays there longest from 0.90 eV, and that stretch ends at 1.67 eV. It is over 1 at the plasmon, so no clear window, in which it would stay under 1, opens there.", "Between 0.5 and 5 eV, a small sphere of it in water absorbs with its most prominent peak at 1.83 eV, where its cross-section for each volume is 94 μm² per μm³ and ε is −3.1 + 1.8i for the polarisation that absorbs most. The sphere's plasmon needs ε₁ near −3.5 and a small ε₂.", "From 5.00 eV to 5.84 eV, ε₁ is negative for one polarisation and positive for another, and that is the widest of several such stretches. But to count as hyperbolic it has to be larger in size than ε₂ in both, and no such range is 0.05 eV wide. Within that stretch it comes nearest at 5.75 eV, where ε is −0.65 + 3.2i across c and 2.7 + 14i along c.", "The remaining notes are on the crystal's structure and ground state.", "Another structure of this formula, one built by analogy with a form of CdAuO₂, in space group P-1, lies 9 meV per atom below the crystal."]}, "run_times": {"this_property": ["r²SCAN single point with independent-particle optics (4 atoms, 1,372 k-points, 39 bands, k·p interpolation between the k-points): 40 s on 4 vCPUs (Intel Xeon)."]}}